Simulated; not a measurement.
{"formula": "Mg2NiSbO6", "space_group": "P2_1/m", "property": "refractive index and optical absorption", "method": {"name": "r²SCAN+U by independent particles, moved to HSE06's gap, without excitons, local fields, phonons or spin–orbit coupling", "program": "dft", "known_error": "We have no test on magnets, and in our tests on 54 other crystals with direct gaps over 1.2 eV, it missed the refractive index measured below the gap by 3% on average."}, "notes": ["Spin–orbit coupling, which is left out, may change the gap and this spectrum.", "HSE06 can hold up moments and open a false gap in a compound that is really a metal, as many with one d electron or a mixed valence are.", "The onsets share the error of HSE06's gap. In our tests on 44 magnetic insulators of 3d metals, HSE06 missed the measured gap, mostly an edge of absorption, by 0.7 eV on average, and was usually too wide.", "Coordinates of k are in the reciprocal axes of the conventional cell.", "The remaining notes are on the crystal's structure and ground state.", "In our tests on oxides, the gap in r²SCAN with a U missed measured ones by 0.5 eV on average, and was about as often too wide as too narrow.", "r²SCAN+U can choose the wrong magnetic order, or give one to a crystal that really has none."], "caution": "Some of these results are doubtful; see the notes after them.", "values": {"refractive_index_at_long_wavelengths": 2.29, "electronic_permittivity": 5.23, "refractive_index_at_589_nm": 2.78, "refractive_index_at_589_nm_by_polarisation": {"at 22° from a": 2.01, "at 27° from c": 2.81, "along b": 3.36}, "birefringence_at_long_wavelengths": 0.477, "birefringence_at_589_nm": 1.345, "abbe_number": null, "onset_of_direct_absorption_at_1_per_μm_eV": 1.72, "onset_above_band_gap_eV": 0.32, "onset_of_direct_absorption_at_10_per_μm_eV": 2.15, "direct_absorption_at_589_nm_per_μm": 7.4, "efficiency_of_an_ideal_solar_cell_0.5_μm_thick_by_direct_absorption_percent": 22.1}, "structure": {"cell": {"a": 5.181, "b": 7.408, "c": 5.278, "beta": 94.21}, "sites": [["Mg", "2e", 0.025, 0.25, 0.5732], ["Mg", "2e", 0.5248, 0.25, 0.0314], ["Ni", "2a", 0, 0, 0], ["Sb", "2d", 0.5, 0, 0.5], ["O", "2e", 0.6329, 0.25, 0.4228], ["O", "2e", 0.8868, 0.25, 0.9276], ["O", "4f", 0.1678, 0.0626, 0.3176], ["O", "4f", 0.3342, 0.0696, 0.804]], "relaxed_in": "r²SCAN+U (U = 2.4 eV on Ni)", "starting_structure": "a calculated one from the Alexandria database"}, "ground_state": {"method": "r²SCAN+U", "program": "dft", "energy_above_hull_meV_per_atom": 128, "magnetic_order": "ferromagnetic", "kind_of_order_is_decided_in_this_method": false}, "notes_on_the_results": {"notes": ["Every transition is moved up by 1.19 eV, which makes the least direct gap 1.69 eV, as in HSE06. The band gap in HSE06 is 1.41 eV, and without phonons nothing is absorbed between the two.", "The transition across r²SCAN+U's least direct gap, at a point near k = (0.24, 0, 0.44), is weak: its Kane energy 2|p|²/m is 0.02 eV, as a mean over polarisations. No transition at that point up to 3.0 eV higher has a mean Kane energy of 1 eV.", "Some polarisation reaches 1 per μm at 1.69 eV, and at 1.86 eV all of them do, a spread of 0.17 eV. The first polarisation lies along b and the last perpendicular to the bc plane, 90° apart.", "Up to 9 eV, the mean ε₂, smoothed by 0.1 eV, has peaks of 3.7 at 2.3 eV, 3.9 at 3.2 eV and 2.4 at 5.3 eV.", "Light of 589 nm lies above the direct gap, so the index there is the real part of a complex one, which we haven't tested and which can change fast with the wavelength. The mean index doesn't rise from 656 nm to 486, where it is 2.71 and 2.30, so it has no Abbe number.", "Sunlight (AM1.5G) offers 32.5 mA/cm² above the band gap of 1.41 eV, of which a film 500 nm thick on a mirror, with no reflection at its front, absorbs 21.8 by direct transitions. With only the radiative loss of a perfect absorber with that gap, a film's efficiency would be 22.1%. That is as uncertain as the absorption near the edge.", "The shift exceeds the gap that it corrects, so the strength of the absorption near the edge is uncertain. Where that absorption is strong, the index is uncertain too, even at long wavelengths. In a magnet one shift for all transitions is crude, and those within an ion's own shell, which colour many such crystals, are missing. If p, d or f levels of Sb form a band edge, spin–orbit coupling mixes them, which can brighten a weak or forbidden transition, though not one that parity forbids, and can shrink the spread between polarisations.", "The remaining notes are on the crystal's structure and ground state.", "The magnetic order is undecided, since the lowest states are too close to rank with confidence.", "The gap depends on the order: in r²SCAN+U and on the same k-points, another state, with opposed spins and no net moment, has a gap that is 0.07 eV wider."]}, "run_times": {"this_property": ["HSE06 single point with band energies (20 atoms, 32 k-points, bands at 2 k-points, spin-polarised): 58 s on 16 vCPUs (AMD EPYC).", "r²SCAN+U single point with independent-particle optics (20 atoms, 192 k-points, 96-point k-mesh for the optics, 150 bands, k·p interpolation between the k-points, spin-polarised): 61 s on 16 vCPUs (AMD EPYC).", "r²SCAN+U single point with independent-particle optics (20 atoms, 192 k-points, 1 k-point for the optics, 35 empty bands, spin-polarised): 59 s on 16 vCPUs (AMD EPYC).", "Together these used 47 vCPU-minutes."]}}